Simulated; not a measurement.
{"formula": "Ba2LaAg2TaO8", "space_group": "P4/mmm", "property": "electric field gradients and quadrupole couplings", "method": {"name": "r²SCAN", "program": "dft", "known_error": "In our tests on 74 crystals, 83 quadrupole couplings of various elements lay typically 10% from the measured ones, and within 25% four times in five, though small ones can be far off."}, "notes": ["The gradients are for atoms at rest. Vzz is the tensor's principal value of largest size. A coupling is the size of eQVzz/h, for the isotope's tabulated quadrupole moment Q (Stone, IAEA, INDC(NDS)-0833, 2021). A site's number counts its element's sites in the structure's order.", "Spin–orbit coupling is left out, which can move the gradients at and beside Ta. In our tests it moved some heavy elements' by next to nothing, and Bi's in Bi₂Se₃ by over half."], "caution": "Some of these results are doubtful; see the notes after them.", "structure": {"cell": {"a": 4.122, "c": 12.162}, "sites": [["Ag", "2g", 0, 0, 0.1348], ["Ba", "2h", 0.5, 0.5, 0.31], ["La", "1c", 0.5, 0.5, 0], ["Ta", "1b", 0, 0, 0.5], ["O", "2e", 0, 0.5, 0.5], ["O", "2g", 0, 0, 0.3413], ["O", "4i", 0, 0.5, 0.1265]], "relaxed_in": "r²SCAN", "starting_structure": "a calculated one from the Open Quantum Materials Database"}, "values": {"sites": {"Ag": {"Vzz_1e21_V_per_m2": 4.09, "asymmetry": 0.0}, "Ba": {"Vzz_1e21_V_per_m2": 2.67, "asymmetry": 0.0, "isotope": "137Ba", "quadrupole_coupling_size_MHz": 15.2, "highest_NQR_line_MHz": 7.62}, "La": {"Vzz_1e21_V_per_m2": -1.94, "asymmetry": 0.0, "Vzz_axis": "along c", "isotope": "139La", "quadrupole_coupling_size_MHz": 9.65, "highest_NQR_line_MHz": 2.07}, "Ta": {"Vzz_1e21_V_per_m2": -53.3, "asymmetry": 0.0, "isotope": "181Ta", "quadrupole_coupling_size_MHz": 4084, "highest_NQR_line_MHz": 875}, "O1": {"Vzz_1e21_V_per_m2": -3.41, "asymmetry": 0.85, "isotope": "17O", "quadrupole_coupling_size_MHz": 2.11, "highest_NQR_line_MHz": 0.572}, "O2": {"Vzz_1e21_V_per_m2": -1.96, "asymmetry": 0.0, "isotope": "17O", "quadrupole_coupling_size_MHz": 1.22, "highest_NQR_line_MHz": 0.365}, "O3": {"Vzz_1e21_V_per_m2": 13.3, "asymmetry": 0.06, "isotope": "17O", "quadrupole_coupling_size_MHz": 8.22, "highest_NQR_line_MHz": 2.46}}}, "ground_state": {"method": "r²SCAN", "program": "dft", "energy_above_hull_meV_per_atom": 32, "magnetic_order": "none"}, "notes_on_the_results": {"notes": ["At La, a coarser mesh of k-points changes the gradient by 11%.", "At Ag, Ba, Ta, O1, O2 and O3, a coarser mesh of k-points may change the gradient by up to a quarter, or by 0.04 × 10²¹ V/m² where it is small.", "Where the asymmetry is near 1, Vzz's sign and axis say little.", "The remaining notes are on the crystal's structure and ground state.", "By the formula's charges, there are holes on its Ag or its anions, which r²SCAN may spread too far. So the real crystal may have moments or a gap, as most other salts with such holes do in our calculations."]}, "run_times": {"this_property": ["r²SCAN single point with electric field gradients (14 atoms, 968 k-points): 13 s on 16 vCPUs (AMD EPYC).", "r²SCAN single point with electric field gradients (14 atoms, 432 k-points): 24 s on 4 vCPUs (AMD EPYC).", "Together these used 5.1 vCPU-minutes."]}}